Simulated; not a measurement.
{"material": "amorphous Ta₅₁Ti₄₉ oxide", "family": "optical oxide films and glasses", "design": {"base": "Ta", "second": "Ti", "second_percent": 49, "third": null, "third_percent": 0, "fourth": null, "fourth_percent": 0}, "nominal_atomic_percent": {"O": 69.28, "Ta": 15.67, "Ti": 15.05}, "method": "One cell of this glass, which learned potentials quenched from the melt and DFT then relaxed. One cell's values scatter about the glass's. Springs kept the hot anions from pairing. So fast a quench leaves more disorder than a real glass has, and the composition may really crystallise or unmix. VASP then calculated the cells in r²SCAN+rVV10 at one k-point, without spin. A cell counts as relaxed if no force is over 0.15 eV/Å. A learned potential proposes how the ions follow a strain or a field, and directions in which it slides are pinned. That can leave one cell's modulus a fifth too high. The moduli are Voigt's averages, an upper bound. Neighbours are counted within 1.32 times the cation's usual distance to its three nearest anions, and their means are over the cations. The mean bond length averages each kind of bond's median. The formation energy is from the elements' crystals and molecules, whose runs had their own cutoff and k-meshes, with no correction. The electrons' responses are plain r²SCAN's. The spectrum is of independent electrons on a finer mesh, with the empty bands raised by HSE06's shift. Tauc's line is fitted where α is 30,000 to 200,000 per cm, and no gap is given where it ends well below the cells' lowest transitions. The index is at 633 nm, from ε∞ in a finite field, with that spectrum's dispersion.", "check_against_measurements": {"summary": "Against measurements on dense films and bulk glasses of oxides and oxynitrides, this method's mean error, and its root-mean-square error in a change, were: density 1% low and 5% (45 cases); Young's modulus 18% low and 21% (29 cases); index 1% high and 3% (34 cases); dielectric constant κ 3% low and 37% (76 cases); Tauc gap 13% low and 23% (31 cases, and 1 with no value). Over amorphous materials of all sorts, they were 1% high and 2% for 50 bond lengths, and 1% high and 13% for 53 coordination numbers. No formation energy or thermal conductivity was compared.", "properties": {"density": {"bar": "met", "least_change_taken_as_resolved": "12%"}, "Young's modulus": {"bar": "missed, with an error in a change of 21% (23% among films), against a bar of 11% and 64% for predicting no change", "least_change_taken_as_resolved": "26%"}, "refractive index": {"bar": "missed, with an error in a change of 4.1% among films, against a bar of 3.5% and 19% for predicting no change", "least_change_taken_as_resolved": "7%"}, "dielectric constant κ": {"bar": "missed, with an error in a change of 37% (45% among films), against a bar of 15% and 90% for predicting no change", "least_change_taken_as_resolved": "57%"}, "Tauc gap": {"bar": "missed, with an error in a change of 23%, against a bar of 9% and 39% for predicting no change", "least_change_taken_as_resolved": "26%"}, "mean bond length": {"bar": "missed, with an error in a change of 2.7% among films, against a bar of 2% and 22% for predicting no change", "least_change_taken_as_resolved": "4%"}, "mean coordination number": {"bar": "missed, with an error in a change of 13% (15% among films), against a bar of 10% and 69% for predicting no change", "least_change_taken_as_resolved": "17%"}}}, "atoms_in_the_cell": {"O": 72, "Ta": 16, "Ti": 16}, "density_g_per_cm3": 6.168, "youngs_modulus_gpa": 120.561, "mean_coordination": 5.75, "mean_bond_length_angstrom": 1.958, "formation_energy_ev_per_atom": -3.128, "bulk_modulus_gpa": 92.337, "shear_modulus_gpa": 47.006, "failures": [], "structure_from_the_learned_potential": {"cubic_cell_side_angstrom": 10.945, "positions_angstrom": {"O": [[5.847, 3.427, 3.043], [4.696, 4.48, 10.036], [3.017, 3.871, 5.809], [6.587, 9.455, 6.197], [1.301, 5.878, 4.893], [6.535, 0.739, 4.932], [4.731, 9.64, 8.677], [4.238, 1.713, 5.457], [9.665, 3.843, 2.511], [9.897, 3.815, 10.669], [7.654, 5.049, 8.785], [1.628, 5.716, 7.312], [0.717, 8.035, 6.564], [0.196, 9.094, 1.859], [0.048, 10.687, 7.549], [7.497, 2.05, 1.828], [10.28, 1.828, 8.653], [2.324, 1.531, 8.626], [10.385, 1.828, 5.467], [4.643, 8.416, 3.124], [4.566, 5.821, 1.764], [6.036, 3.442, 5.753], [8.694, 9.547, 1.023], [2.109, 6.025, 0.108], [4.856, 9.846, 0.607], [10.815, 5.653, 9.378], [4.569, 10.896, 3.347], [6.665, 7.622, 8.074], [6.581, 7.628, 1.465], [8.985, 10.707, 5.964], [4.344, 5.412, 4.424], [7.145, 9.414, 10.099], [1.235, 7.042, 2.933], [3.211, 2.66, 3.165], [4.284, 9.905, 5.637], [6.438, 7.71, 4.464], [2.733, 8.458, 0.927], [2.331, 9.48, 3.841], [8.75, 7.219, 10.434], [9.755, 5.971, 4.024], [6.937, 10.208, 2.777], [0.317, 8.061, 10.308], [7.197, 5.584, 3.269], [7.966, 2.27, 6.882], [8.713, 8.144, 3.324], [3.059, 7.623, 5.58], [7.365, 5.607, 6.052], [4.65, 5.805, 7.304], [8.833, 7.819, 5.989], [9.683, 4.477, 6.4], [1.991, 0.707, 5.879], [10.787, 5.907, 1.174], [4.431, 2.527, 7.868], [3.622, 2.176, 0.326], [0.626, 1.569, 2.763], [2.435, 7.92, 8.831], [2.086, 3.962, 9.554], [2.544, 0.214, 1.752], [10.294, 10.471, 10.22], [6.301, 0.604, 7.908], [0.485, 3.723, 4.313], [9.237, 0.507, 3.311], [0.941, 2.061, 0.012], [7.692, 4.801, 0.672], [8.546, 9.808, 8.217], [1.372, 3.991, 1.719], [10.052, 8.092, 8.316], [2.149, 10.359, 9.914], [10.746, 9.193, 4.618], [1.042, 3.075, 7.044], [8.206, 2.884, 4.199], [4.571, 7.377, 10.254]], "Ta": [[0.216, 5.243, 3.116], [7.695, 3.938, 2.343], [9.966, 9.246, 6.638], [0.785, 7.148, 8.453], [9.587, 9.596, 2.723], [0.588, 0.764, 9.542], [4.492, 3.445, 4.287], [3.653, 2.954, 9.627], [3.519, 9.104, 9.95], [0.735, 4.31, 10.893], [1.384, 8.031, 4.654], [8.835, 5.399, 10.179], [3.295, 5.836, 6.056], [6.589, 9.652, 8.03], [1.039, 7.563, 0.968], [2.676, 2.143, 6.831]], "Ti": [[9.137, 9.057, 9.92], [8.009, 3.749, 5.833], [3.686, 9.775, 2.082], [9.713, 1.158, 6.951], [3.27, 0.004, 4.71], [6.737, 9.296, 0.953], [4.016, 5.913, 0.055], [7.424, 0.984, 3.298], [6.496, 5.983, 7.636], [6.038, 1.677, 6.489], [5.76, 9.559, 4.504], [10.278, 2.268, 3.699], [5.643, 6.835, 2.849], [2.157, 1.96, 1.72], [0.484, 4.485, 6.117], [8.129, 6.899, 4.655]]}}, "structure_relaxed_by_dft": {"cubic_cell_side_angstrom": 10.902, "positions_angstrom": {"O": [[5.832, 3.366, 3.02], [4.765, 4.451, 9.978], [3.039, 3.864, 5.808], [6.572, 9.421, 6.156], [1.328, 5.868, 4.854], [6.504, 0.764, 4.938], [4.716, 9.595, 8.61], [4.227, 1.709, 5.439], [9.655, 3.782, 2.487], [9.858, 3.768, 10.62], [7.637, 4.972, 8.727], [1.64, 5.692, 7.274], [0.726, 8.018, 6.543], [0.168, 9.08, 1.837], [0.079, 10.655, 7.571], [7.475, 2.028, 1.803], [10.227, 1.862, 8.64], [2.362, 1.542, 8.605], [10.271, 1.904, 5.495], [4.602, 8.369, 3.107], [4.514, 5.779, 1.733], [6.01, 3.45, 5.712], [8.633, 9.518, 1.015], [2.071, 6.01, 0.092], [4.819, 9.801, 0.582], [10.778, 5.609, 9.342], [4.547, 10.865, 3.318], [6.681, 7.576, 8.042], [6.546, 7.581, 1.458], [8.942, 10.697, 5.966], [4.335, 5.406, 4.383], [7.109, 9.359, 10.047], [1.222, 7.029, 2.901], [3.192, 2.62, 3.166], [4.236, 9.876, 5.62], [6.392, 7.66, 4.446], [2.703, 8.428, 0.908], [2.306, 9.47, 3.79], [8.691, 7.175, 10.381], [9.702, 5.906, 4.008], [6.913, 10.129, 2.821], [0.253, 8.06, 10.253], [7.14, 5.548, 3.252], [7.903, 2.297, 6.909], [8.68, 8.084, 3.287], [3.05, 7.632, 5.556], [7.337, 5.594, 6.034], [4.624, 5.796, 7.297], [8.806, 7.804, 5.944], [9.652, 4.506, 6.413], [1.945, 0.738, 5.816], [10.715, 5.883, 1.159], [4.486, 2.488, 7.819], [3.653, 2.18, 0.354], [0.633, 1.538, 2.769], [2.426, 7.871, 8.808], [2.166, 3.973, 9.514], [2.534, 0.213, 1.692], [10.243, 10.459, 10.2], [6.327, 0.587, 7.897], [0.517, 3.708, 4.305], [9.164, 0.529, 3.324], [0.963, 2.093, 10.894], [7.652, 4.783, 0.67], [8.536, 9.77, 8.191], [1.379, 3.995, 1.727], [9.982, 8.017, 8.266], [2.135, 10.314, 9.853], [10.692, 9.177, 4.598], [1.047, 3.071, 7.044], [8.173, 2.917, 4.194], [4.561, 7.331, 10.213]], "Ta": [[0.234, 5.219, 3.095], [7.676, 3.899, 2.334], [9.919, 9.213, 6.625], [0.778, 7.11, 8.406], [9.527, 9.577, 2.73], [0.59, 0.74, 9.477], [4.491, 3.434, 4.283], [3.711, 2.923, 9.598], [3.52, 9.063, 9.916], [0.749, 4.254, 10.827], [1.383, 8.013, 4.629], [8.801, 5.349, 10.135], [3.291, 5.837, 6.022], [6.577, 9.589, 8.011], [1.001, 7.533, 0.947], [2.673, 2.135, 6.803]], "Ti": [[9.126, 8.992, 9.896], [7.991, 3.753, 5.834], [3.64, 9.73, 2.069], [9.638, 1.18, 6.971], [3.252, 0.029, 4.673], [6.7, 9.245, 0.943], [3.985, 5.855, 0.02], [7.335, 0.981, 3.291], [6.471, 5.937, 7.619], [5.993, 1.693, 6.525], [5.734, 9.503, 4.494], [10.239, 2.263, 3.696], [5.593, 6.779, 2.835], [2.152, 1.963, 1.72], [0.485, 4.47, 6.104], [8.093, 6.86, 4.616]]}}, "run_times": ["melt and quench on the learned potential PET-MAD-S 1.6 (with VASP's single points, to correct its pressure), 6 runs (101 to 104 atoms): 4,093 to 9,217 s each on 4 vCPUs (AMD EPYC, Intel Xeon).", "r²SCAN+rVV10 relaxation in VASP, 6 runs (101 to 104 atoms): 689 to 3,363 s each on 16 vCPUs (AMD EPYC, Intel Xeon).", "r²SCAN response to a field in VASP, 4 runs (101 to 104 atoms): 1,064 to 3,277 s each on 16 vCPUs (AMD EPYC).", "r²SCAN+rVV10 force constants in VASP, 4 runs (101 to 104 atoms): 626 to 961 s each on 16 vCPUs (AMD EPYC, Intel Xeon).", "r²SCAN+rVV10 elastic constants in VASP, 6 runs (101 to 104 atoms): 950 to 1,346 s each on 16 vCPUs (AMD EPYC, Intel Xeon).", "HSE06 levels in VASP, 4 runs (101 to 104 atoms): 189 to 251 s each on 16 vCPUs (AMD EPYC, Intel Xeon).", "r²SCAN optical spectrum in VASP, 4 runs (101 to 104 atoms): 544 to 967 s each on 16 vCPUs (AMD EPYC, Intel Xeon)."]}